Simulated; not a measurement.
{"formula": "LiH2PO4", "space_group": "Pna2_1", "property": "electric field gradients and quadrupole couplings", "method": {"name": "r²SCAN", "program": "dft", "known_error": "In our tests on 74 crystals, 83 quadrupole couplings of various elements lay typically 10% from the measured ones, and within 25% four times in five, though small ones can be far off."}, "notes": ["The gradients are for atoms at rest. Vzz is the tensor's principal value of largest size. A coupling is the size of eQVzz/h, for the isotope's tabulated quadrupole moment Q (Stone, IAEA, INDC(NDS)-0833, 2021). A site's number counts its element's sites in the structure's order.", "Our tests had no ²H. Where water or a CH₃, NH₃ or NH₄ group turns, a measured coupling is an average, and can be far smaller.", "The remaining notes are on the crystal's structure and ground state.", "The gap in r²SCAN is typically 20 to 30% too narrow, by our tests."], "caution": "Some of these results are doubtful; see the notes after them.", "structure": {"cell": {"a": 6.249, "b": 7.606, "c": 6.862}, "sites": [["Li", "4a", 0.0128, 0.2299, 0], ["H", "4a", -0.0217, 0.1055, 0.5627], ["H", "4a", 0.0452, 0.6415, 0.8859], ["P", "4a", 0.2022, 0.571, 0.1732], ["O", "4a", 0.0667, 0.4087, 0.1936], ["O", "4a", 0.0695, 0.004, 0.5994], ["O", "4a", 0.1154, 0.6951, 0.0057], ["O", "4a", 0.2293, 0.6854, 0.3495]], "relaxed_in": "r²SCAN", "starting_structure": "a measured one from the Crystallography Open Database"}, "values": {"sites": {"Li": {"Vzz_1e21_V_per_m2": 0.087, "asymmetry": 0.37, "Vzz_axis": "at 89° to its shortest bond (to O)", "isotope": "7Li", "quadrupole_coupling_size_MHz": 0.084, "highest_NQR_line_MHz": 0.043}, "H1": {"Vzz_1e21_V_per_m2": 3.0, "asymmetry": 0.11, "isotope": "2H", "quadrupole_coupling_size_MHz": 0.208, "highest_NQR_line_MHz": 0.162}, "H2": {"Vzz_1e21_V_per_m2": 2.24, "asymmetry": 0.15, "isotope": "2H", "quadrupole_coupling_size_MHz": 0.155, "highest_NQR_line_MHz": 0.122}, "P": {"Vzz_1e21_V_per_m2": -4.79, "asymmetry": 0.74}, "O1": {"Vzz_1e21_V_per_m2": 8.39, "asymmetry": 0.33, "isotope": "17O", "quadrupole_coupling_size_MHz": 5.19, "highest_NQR_line_MHz": 1.53}, "O2": {"Vzz_1e21_V_per_m2": 11.4, "asymmetry": 0.99, "isotope": "17O", "quadrupole_coupling_size_MHz": 7.06, "highest_NQR_line_MHz": 1.87}, "O3": {"Vzz_1e21_V_per_m2": 11.3, "asymmetry": 0.87, "isotope": "17O", "quadrupole_coupling_size_MHz": 6.97, "highest_NQR_line_MHz": 1.89}, "O4": {"Vzz_1e21_V_per_m2": 8.27, "asymmetry": 0.16, "isotope": "17O", "quadrupole_coupling_size_MHz": 5.12, "highest_NQR_line_MHz": 1.53}}}, "measured": ["The measured quadrupole coupling of its Li atoms is 0.071 MHz, for ⁷Li, by nuclear magnetic resonance, on a single crystal (quoted by Bräuniger, Molecules, 2024).", "The measured asymmetry of the field gradient of its Li atoms is 0.37, by nuclear magnetic resonance, on a single crystal (quoted by Bräuniger, Molecules, 2024)."], "ground_state": {"method": "r²SCAN", "program": "dft", "energy_above_hull_meV_per_atom": 0, "magnetic_order": "none"}, "notes_on_the_results": {"notes": ["Where the asymmetry is near 1, Vzz's sign and axis say little."]}, "run_times": {"this_property": ["r²SCAN single point with electric field gradients (32 atoms, 120 k-points): 9 s on 16 vCPUs (AMD EPYC)."]}}